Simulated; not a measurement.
{"formula": "Ca2NiPd4As3", "space_group": "P-4m2", "property": "Bader charges", "method": {"name": "r²SCAN, with Bader's analysis of the density", "program": "our DFT code", "known_error": "In our tests on over 100 crystals, our DFT code's and VASP's mean charges of an element differed by 0.01 e in the median, and by about 0.3 e at most, in perchlorates, where our DFT code's match a calculation with all the electrons."}, "notes": ["Sites are numbered by element in the order of the structure's list, and are given only where an element's atoms differ by 0.05 e or more.", "A Bader charge is not an oxidation state: in a salt it's usually smaller, and in an alloy it also counts how the atoms share the space.", "Our own script averages the atoms' charges, and gives any maximum of the density on a bond between two like atoms of a non-metal or metalloid to those atoms.", "Electrons between the atoms, as in an electride, count as an atom's unless the density has a maximum there.", "The remaining notes are on the crystal's structure and ground state.", "r²SCAN can give a metal moments that are too large, or that the real one lacks, and can choose the wrong order."], "caution": "The crystal's structure or ground state is in some doubt; see the notes after the results.", "structure": {"cell": {"a": 4.257, "c": 10.127}, "sites": [["Ca", "2g", 0, 0.5, 0.2452], ["Ni", "1a", 0, 0, 0], ["Pd", "1c", 0.5, 0.5, 0.5], ["Pd", "1d", 0, 0, 0.5], ["Pd", "2g", 0, 0.5, 0.8754], ["As", "1b", 0.5, 0.5, 0], ["As", "2g", 0, 0.5, 0.6368]], "relaxed_in": "r²SCAN", "starting_structure": "a calculated one from the Alexandria database"}, "values": {"mean_charges_e": {"Ca": 1.45, "Ni": 0.07, "Pd": -0.46, "As": -0.38}, "charges_of_unlike_sites_e": {"Pd1": -0.31, "Pd2": -0.3, "Pd3": -0.62}, "mean_basin_volumes_Å3": {"Ca": 13.8, "Ni": 14.6, "Pd": 20.0, "As": 20.5}}, "ground_state": {"method": "r²SCAN", "program": "our DFT code", "energy_above_hull_meV_per_atom": 107, "magnetic_order": "antiferromagnetic", "kind_of_order_is_decided_in_this_method": false}, "notes_on_the_results": {"notes": ["The remaining notes are on the crystal's structure and ground state.", "The magnetic order is undecided, since the lowest states are too close to rank with confidence."]}, "run_times": {"this_property": ["Our DFT code, r²SCAN single point with Bader charges (20 atoms, 256 k-points, spin-polarised): 70 s on 16 vCPUs (AMD EPYC)."]}}